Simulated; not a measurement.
{"formula": "Ag4ClF3", "space_group": "Pmmn", "property": "band gap", "method": {"name": "HSE06, without phonons or spin–orbit coupling, but for the values that name the coupling", "program": "dft", "known_error": "In our tests on 80 compounds of Cu or Ag, HSE06 missed the measured gap by 0.35 eV on average, and was usually too narrow."}, "notes": ["HSE06's band edges were sought on its k-mesh, at points where the ground state's bands lie at or near their edges, and where its own levels pointed to a narrower gap. So a place that symmetry doesn't fix is usually taken from those bands, and is only rough.", "Coordinates of k are in the reciprocal axes of the conventional cell."], "values": {"band_gap_eV": 1.4, "gap_type": "indirect", "valence_top_at": "near k = (0.47, 0, 0.5)", "conduction_bottom_at": "Γ", "least_direct_gap_eV": 2.19, "least_direct_gap_at": "Γ", "band_gap_with_spin_orbit_eV": 1.36}, "structure": {"origin_choice": 2, "cell": {"a": 5.092, "b": 9.93, "c": 5.118}, "sites": [["Ag", "2a", 0.25, 0.25, 0.1848], ["Ag", "2b", 0.25, 0.75, 0.2943], ["Ag", "4e", 0.25, 0.5178, 0.7367], ["Cl", "2a", 0.25, 0.25, 0.6859], ["F", "2b", 0.25, 0.75, 0.806], ["F", "4e", 0.25, -0.0002, 0.236]], "relaxed_in": "r²SCAN", "starting_structure": "a calculated one from the Alexandria database"}, "ground_state": {"method": "r²SCAN", "program": "dft", "energy_above_hull_meV_per_atom": 17, "band_gap_eV": 0.33, "magnetic_order": "none"}, "notes_on_the_results": {"notes": ["The gap with spin–orbit coupling is HSE06's, less the 0.04 eV that the coupling takes from the gap in r²SCAN on this structure."]}, "run_times": {"this_property": ["HSE06 single point with band energies (16 atoms, 64 k-points, bands at 1 k-point): 59 s on 16 vCPUs (Intel Xeon).", "r²SCAN+SOC single point with band energies (16 atoms, 64 k-points, with a search for the band edges over many further k-points): 27 s on 16 vCPUs (Intel Xeon).", "Together these used 23 vCPU-minutes.", "Of these, the runs added for a study of the band edges with spin–orbit coupling (methods run: r²SCAN+SOC) used 7.2 vCPU-minutes.", "A calculation may also rest on runs that weren't added for it."]}}